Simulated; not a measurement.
{"formula": "La2ScPt4Sn3", "space_group": "P-4m2", "property": "optical response and colour of a metal", "method": {"name": "r²SCAN", "program": "dft", "known_error": "In our tests on 21 metals, its reflectance near 633 nm missed the measured one by 4 percentage points in the median, but by 19 to 28 in copper, TiN and AuAl₂, and in an earlier test by 38 in VN."}, "notes": ["The spectrum is that of independent particles, without local fields or spin–orbit coupling. The free electrons' damping isn't calculated, but taken as 0.1 eV. The transitions between bands are smeared by 0.1 eV, and their lifetimes, which would smooth peaks and dips, are left out.", "A reflectance is a flat surface's at normal incidence, and the colour is that of its mirror reflection in daylight. They and ε are means over polarisations. The film is free-standing and has that mean ε, and the sunlight is AM1.5G. The sphere is far smaller than the wavelength, and a value for a range is a mean over photon energy. The dip is the lowest clear local minimum from 390 to 750 nm, and its place is only rough.", "r²SCAN misplaces the f levels of La, so the transitions from or to them are unreliable.", "The lowest plasmon is taken as the first energy at which ε₁ rises through zero with an ε₂ under 2, or under 5 if that zero is sharp. The strongest peak of energy loss can lie far higher. Over 8 eV ε₁ often grazes zero, so the plasmon can be many eV wide, and another zero could have counted. Its energy hasn't been tested against measurement."], "structure": {"cell": {"a": 4.587, "c": 10.828}, "sites": [["La", "2g", 0, 0.5, 0.2661], ["Sc", "1a", 0, 0, 0], ["Pt", "1c", 0.5, 0.5, 0.5], ["Pt", "1d", 0, 0, 0.5], ["Pt", "2g", 0, 0.5, 0.867], ["Sn", "1b", 0.5, 0.5, 0], ["Sn", "2g", 0, 0.5, 0.6269]], "relaxed_in": "r²SCAN", "starting_structure": "a calculated one from the Alexandria database"}, "values": {"unscreened_plasma_energy_of_free_electrons_eV": 3.15, "least_unscreened_plasma_energy_over_polarisations_eV": 2.51, "polarisation_of_plasmon_and_onset": "across c", "lowest_plasmon_eV": 12.81, "interband_onset_eV": null, "reflectance_percent": {"450 nm": 38, "550 nm": 44, "633 nm": 47, "650 nm": 47}, "permittivity_at_633_nm": {"ε1": 0.57, "ε2": 13}, "dip_in_reflectance": {"wavelength_nm": 430, "reflectance_percent": 37}, "interband_ε2": {"0.5 eV": 73, "0.75 eV": 47, "1 eV": 23, "1.25 eV": 20, "1.5 eV": 16, "2 eV": 13, "3 eV": 10, "5 eV": 8.2}, "colour_CIELAB": {"L*": 72, "a*": 2, "b*": 6, "C*": 7}, "sunlight_absorbed_by_an_opaque_piece_percent": 48, "daylight_through_a_10_nm_film_percent": 37, "width_of_hyperbolic_range_eV": 0.0, "absorption_of_a_small_sphere_in_water_um2_per_um3": {"400 to 700 nm": 18, "700 to 1350 nm": 8.0}, "mean_interband_ε2_from_800_to_2500_nm": 33}, "ground_state": {"method": "r²SCAN", "program": "dft", "energy_above_hull_meV_per_atom": 73, "magnetic_order": "none"}, "notes_on_the_results": {"notes": ["The free electrons' plasma energy is 3.15 eV (3.4 across c and 2.5 along c). The plasmon is given for light polarised across c, where the crystal conducts best. That polarisation's ε₁ first rises through zero at 1.50 eV, but with an ε₂ of 12 that is too damped to count as a plasmon. The lowest zero that is sharp, or has little loss, is the plasmon at 12.81 eV.", "Up to 8 eV, the mean ε₂ of the transitions between bands has a local peak of 13 at 3.8 eV. For light polarised across c, the ε₂ of the transitions between bands is already over 1 at 0.3 eV, the lowest energy that is looked at, so no onset is given. A clear window, in which it stays under 1 just above the plasmon, is looked for only where the plasmon lies under 5 eV.", "At 633 nm, by axis, ε is 3.7 + 12i across c and −5.6 + 14i along c. Depending on the polarisation, it reflects 41% across c and 57% along c, a contrast of 16 points.", "The absorption of a small sphere of it in water has no strong, clear peak between 0.5 and 5 eV, but rises to 60 μm² per μm³ by 5 eV. The sphere's plasmon needs ε₁ near −3.5 and a small ε₂.", "From 1.51 eV to 2.43 eV, ε₁ is negative for one polarisation and positive for another, and that is the widest of several such stretches. But to count as hyperbolic it has to be larger in size than ε₂ in both, and no such range is 0.05 eV wide. Within that stretch it comes nearest at 2.04 eV, where ε is 3.8 + 12i across c and −4.6 + 13i along c."]}, "run_times": {"this_property": ["r²SCAN single point with independent-particle optics (10 atoms, 256 k-points, 128-point k-mesh for the optics, 190 bands, k·p interpolation between the k-points): 90 s on 4 vCPUs (AMD EPYC)."]}}